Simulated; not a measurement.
{"formula": "Co2Pd", "space_group": "I4/mmm", "property": "plasma frequency and Fermi velocity", "method": {"name": "r²SCAN", "program": "The DFT code and BoltzTraP2 26.3.1", "known_error": "In our tests on 28 metals, its plasma frequencies missed the measured ones by 13% in the median and were mostly too high, most of all in the magnets Fe and FeSn, at 1.7 and 2.6 times the measured."}, "notes": ["BoltzTraP2 interpolated the bands from 525 irreducible k-points. The sums over the Fermi surface are at 300 K, without spin–orbit coupling. The plasma frequency is Drude's, unscreened. All electrons are taken to have one mean free path λ, which isn't calculated. Correlations that make electrons heavier are left out.", "These are the figures of the magnetic order that is given, and can change much with that order.", "The remaining notes are on the crystal's structure and ground state.", "r²SCAN puts the magnetic metals Cr, Fe and Co too low in energy beside many of their compounds, so one that has been made can seem unstable, most of all where that element is among its competing phases.", "r²SCAN can give a metal moments that are too large, or that the real one lacks, and can choose the wrong order."], "caution": "The crystal's structure or ground state is in some doubt; see the notes after the results.", "values": {"plasma_frequency_eV": 6.25, "rms_fermi_velocity_1e5_m_per_s": 5.4, "resistivity_times_mean_free_path_1e-16_ohm_m2": 8.57, "lowest_plasma_frequency_eV": 6.08, "highest_plasma_frequency_eV": 6.57, "resistivity_times_mean_free_path_along_best_axis_1e-16_ohm_m2": 8.45, "resistivity_times_mean_free_path_along_worst_axis_1e-16_ohm_m2": 8.8, "spin_polarisation_of_current_percent": 43}, "structure": {"cell": {"a": 2.926, "c": 8.814}, "sites": [["Co", "4e", 0, 0, 0.3153], ["Pd", "2a", 0, 0, 0]], "relaxed_in": "r²SCAN", "starting_structure": "a calculated one from the Alexandria database"}, "ground_state": {"method": "r²SCAN", "program": "dft", "energy_above_hull_meV_per_atom": 54, "magnetic_order": "ferromagnetic"}, "notes_on_the_results": {"notes": ["The plasma frequency is 6.08 eV in the ab plane and 6.57 along c, with a root mean square of 6.25.", "The resistivity times λ is 8.45 × 10⁻¹⁶ Ω m² in the ab plane and 8.80 along c, with a harmonic mean of 8.57.", "The mean plasma frequency is 5.29 eV for the majority spin and 3.33 eV for the minority spin, which add in squares. In these sums the two spins have 0.12 and 0.53 states per eV and atom, with root-mean-square velocities of 10.8 and 3.18 × 10⁵ m/s. With one relaxation time, the current's spin polarisation is 43%, in favour of the majority spin.", "The remaining notes are on the crystal's structure and ground state.", "The crystal's relaxation moved far from the starting structure.", "The crystal's relaxation began in space group Immm with 3 atoms in the primitive cell, and ended within 0.03 Å of the higher symmetry of space group I4/mmm."]}, "run_times": {"this_property": ["r²SCAN single point with band energies, 2 runs (3 atoms, 6,561 k-points, spin-polarised): 27 s (bands at 180 k-points) and 28 s (bands at 320 k-points) on 4 vCPUs (AMD EPYC).", "r²SCAN single point with band energies (3 atoms, 6,561 k-points, bands at 525 k-points, spin-polarised): 16 s on 16 vCPUs (AMD EPYC).", "BoltzTraP2, band interpolation and Boltzmann transport, 2 runs (3 atoms, 8 bands): 16 s (180 irreducible k-points) and 23 s (525 irreducible k-points) on 4 vCPUs (AMD EPYC).", "Together these used 11 vCPU-minutes."]}}